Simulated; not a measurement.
{"formula": "V8MoRu2", "space_group": "C2/m", "property": "optical response and colour of a metal", "method": {"name": "r²SCAN", "program": "dft", "known_error": "In our tests on 21 metals, its reflectance near 633 nm missed the measured one by 4 percentage points in the median, but by 19 to 28 in copper, TiN and AuAl₂, and in an earlier test by 38 in VN."}, "notes": ["The spectrum is that of independent particles, without local fields or spin–orbit coupling. The free electrons' damping isn't calculated, but taken as 0.1 eV. The transitions between bands are smeared by 0.1 eV, and their lifetimes, which would smooth peaks and dips, are left out.", "A reflectance is a flat surface's at normal incidence, and the colour is that of its mirror reflection in daylight. They and ε are means over polarisations. The film is free-standing and has that mean ε, and the sunlight is AM1.5G. The sphere is far smaller than the wavelength, and a value for a range is a mean over photon energy. The dip is the lowest clear local minimum from 390 to 750 nm, and its place is only rough.", "The lowest plasmon is taken as the first energy at which ε₁ rises through zero with an ε₂ under 2, or under 5 if that zero is sharp. The strongest peak of energy loss can lie far higher. Over 8 eV ε₁ often grazes zero, so the plasmon can be many eV wide, and another zero could have counted. Its energy hasn't been tested against measurement."], "values": {"unscreened_plasma_energy_of_free_electrons_eV": 4.87, "least_unscreened_plasma_energy_over_polarisations_eV": 4.59, "polarisation_of_plasmon_and_onset": "in the direction in which the crystal conducts best", "lowest_plasmon_eV": 10.71, "interband_onset_eV": null, "reflectance_percent": {"450 nm": 58, "550 nm": 60, "633 nm": 61, "650 nm": 61}, "permittivity_at_633_nm": {"ε1": 1.9, "ε2": 34}, "dip_in_reflectance": {"wavelength_nm": 470, "reflectance_percent": 58}, "interband_ε2": {"0.5 eV": 90, "0.75 eV": 57, "1 eV": 47, "1.25 eV": 42, "1.5 eV": 35, "2 eV": 33, "3 eV": 28, "5 eV": 11}, "colour_CIELAB": {"L*": 82, "a*": 0, "b*": 2, "C*": 2}, "sunlight_absorbed_by_an_opaque_piece_percent": 35, "daylight_through_a_10_nm_film_percent": 13, "width_of_hyperbolic_range_eV": 0.0, "absorption_of_a_small_sphere_in_water_um2_per_um3": {"400 to 700 nm": 8.6, "700 to 1350 nm": 3.6}, "mean_interband_ε2_from_800_to_2500_nm": 51}, "structure": {"cell": {"a": 12.38, "b": 4.209, "c": 6.537, "beta": 120.22}, "sites": [["V", "4i", 0.0894, 0, 0.4534], ["V", "4i", 0.1818, 0, 0.9116], ["V", "4i", 0.3643, 0, 0.8201], ["V", "4i", 0.4512, 0, 0.2745], ["Mo", "2a", 0, 0, 0], ["Ru", "4i", 0.2747, 0, 0.3657]], "relaxed_in": "r²SCAN", "starting_structure": "a guess, made by putting other elements into another crystal's structure, and relaxing or resizing it with learned potentials"}, "ground_state": {"method": "r²SCAN", "program": "dft", "energy_above_hull_meV_per_atom": 0, "magnetic_order": "none"}, "notes_on_the_results": {"notes": ["The free electrons' plasma energy is 4.87 eV (5.1 along b, 4.9 at 42° from a and 4.6 at 12° from c). The plasmon is given for light polarised in the direction in which the crystal conducts best. That polarisation's ε₁ first rises through zero at 1.57 eV, but with an ε₂ of 31 that is too damped to count as a plasmon. The lowest zero that is sharp, or has little loss, is the plasmon at 10.71 eV.", "For light polarised in the direction in which the crystal conducts best, the ε₂ of the transitions between bands is already over 1 at 0.3 eV, the lowest energy that is looked at, so no onset is given. A clear window, in which it stays under 1 just above the plasmon, is looked for only where the plasmon lies under 5 eV.", "At 633 nm, by axis, ε is −0.58 + 34i at 11° from a, 1.8 + 34i at 19° from c and 4.4 + 33i along b. Depending on the polarisation, the reflectance runs from 60 to 62%, a contrast of 3 points by the unrounded values.", "The absorption of a small sphere of it in water has no strong, clear peak between 0.5 and 5 eV, but rises to 34 μm² per μm³ by 5 eV. The sphere's plasmon needs ε₁ near −3.5 and a small ε₂.", "From 1.50 eV to 2.42 eV, ε₁ is negative for one polarisation and positive for another, and that is the widest of several such stretches. But to count as hyperbolic it has to be larger in size than ε₂ in both, and no such range is 0.05 eV wide. Within that stretch it comes nearest at 2.17 eV, where ε is −2.2 + 31i at 19° from a and 2.3 + 33i along b."]}, "run_times": {"this_property": ["r²SCAN single point with independent-particle optics (11 atoms, 420 k-points, 179 bands, k·p interpolation between the k-points): 78 s on 16 vCPUs (AMD EPYC)."]}}